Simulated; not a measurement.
{"formula": "SrNi(SO4)2", "space_group": "R-3", "property": "orbital make-up of the electronic states", "method": {"name": "r²SCAN+U (U = 2.4 eV on Ni), with Löwdin's projections of the states", "program": "our DFT code", "known_error": "In our tests on eleven compounds of Cr to Ni, VASP's U, which acts on other orbitals than our DFT code's, gave the d states 1 to 9 points more of the valence edge, in one made the lowest empty state another band's, and moved the d states' centre up by up to 0.4 eV and the anion's p down by up to 0.6 in the five where those were compared, while another choice of orbitals often changes a share by 10 to 60% of itself."}, "notes": ["Our DFT code projects the states on free atoms' orbitals, made orthogonal by Löwdin's method, and our own script averages over energy, so counts and shares are approximate.", "A shell's centre is the mean energy of the middle 80% of its filled states, over all its element's atoms, and its marks are the means around their 10% and 90% points. Its count includes its share of the bonds, so a formally empty shell has one too.", "What a shell has below the lowest energy that is counted, as in the 2s bands of N, O and F, is left out, so its count can be short.", "Energies are from the valence-band top, and states are counted down to −12 eV. A shell may have gaps between its marks, so its centre is a mean and needn't be a level. Weight in a distant band can pull a mark far out, and the centre too.", "The U lowers the filled states of the shell that it acts on and raises the empty ones, so these figures depend on its size.", "The shares of the highest filled and the lowest empty state are means over any states that are degenerate with them. Those within 0.3 eV can differ, since a flatter band nearby can outweigh that state.", "The rest of the states lies in shells that aren't named, such as most elements' outer s, or in no orbital, as between the atoms. Most metals' empty p shells aren't projected on, so their neighbours' counts and shares take in part of that weight.", "The empty d shell of Sr is projected on for the shares, and not for the counts.", "The d shell of Sr is wide enough to take in part of the neighbours' states, so its weight in the filled states can be too high.", "The remaining notes are on the crystal's structure and ground state.", "In our tests on oxides of divalent Mn or Ni, the gap in r²SCAN with a U was mostly too narrow, by up to 1.8 eV.", "r²SCAN+U can choose the wrong magnetic order, or give one to a crystal that really has none."], "caution": "The crystal's structure or ground state is in some doubt; see the notes after the results.", "structure": {"cell": {"a": 4.764, "c": 21.249}, "sites": [["Sr", "3a", 0, 0, 0], ["Ni", "3b", 0, 0, 0.5], ["S", "6c", 0, 0, 0.2459], ["O", "6c", 0, 0, 0.3158], ["O", "18f", 0.0083, 0.3002, 0.225]], "relaxed_in": "r²SCAN+U (U = 2.4 eV on Ni)", "starting_structure": "a calculated one from the Alexandria database"}, "values": {"filled_shells": {"Ni 3d": {"electrons_per_atom": 8.2, "centre_eV": -2.22, "lower_mark_eV": -4.8, "upper_mark_eV": -0.6}, "S 3p": {"electrons_per_atom": 1.2, "centre_eV": -6.32, "lower_mark_eV": -7.1, "upper_mark_eV": -3.7}, "O 2p": {"electrons_per_atom": 4.9, "centre_eV": -3.08, "lower_mark_eV": -7.1, "upper_mark_eV": -0.5}}, "shares_within_0.3_eV_of_the_valence_band_top_percent": {"O 2p": 81, "Ni 3d": 17, "the rest": 1}, "shares_within_0.3_eV_of_the_conduction_band_bottom_percent": {"Ni 3d": 86, "O 2p": 8, "S 3p": 1, "the rest": 4}, "shares_of_the_highest_filled_state_percent": {"O 2p": 82, "Ni 3d": 17, "the rest": 1}, "shares_of_the_lowest_empty_state_percent": {"Ni 3d": 87, "O 2p": 6, "S 3p": 2, "Sr 4d": 1, "the rest": 4}, "other_spins_edge_below_the_valence_band_top_eV": 0.27, "other_spins_edge_above_the_conduction_band_bottom_eV": 1.87, "top_and_bottom_have_opposite_spins": true}, "ground_state": {"method": "r²SCAN+U", "program": "our DFT code", "energy_above_hull_meV_per_atom": 23, "magnetic_order": "ferromagnetic", "kind_of_order_is_decided_in_this_method": false}, "notes_on_the_results": {"notes": ["The remaining notes are on the crystal's structure and ground state.", "The magnetic order is undecided, since the lowest states are too close to rank with confidence."]}, "run_times": {"this_property": ["Our DFT code, r²SCAN+U single point with density of states, 2 runs (12 atoms, 6×6×6 k-mesh, 14×14×14 k-mesh for the density of states, spin-polarised): 48 s each on 16 vCPUs (AMD EPYC).", "Of these, the runs added for the analysis of the shells (methods run: r²SCAN+U) used 13 vCPU-minutes.", "Of these, the runs added for the analysis of the band edges (methods run: r²SCAN+U) used 13 vCPU-minutes.", "A calculation may also rest on runs that weren't added for it."]}}